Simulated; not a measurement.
{"fragment": "CH3CH2CH2CH2", "formula": "C4H9", "face": "ScSi(010)", "about": "Part of a network of reactions for the thermal atomic layer deposition of ScSi on itself. The slab was cut from the crystal at rev-vdW-DF2's lattice (a = 3.975, b = 9.870, c = 3.658 Å), and is 7.6 Å thick, with its lowest 50% of atoms held and Sc and Si outermost. In rev-vdW-DF2 it had the lowest surface energy of 26 endings of 9 low-index faces that aren't polar, each in its smallest cell, at chemical potentials midway between those of the film's equilibria with its two neighbouring solids. In rev-vdW-DF2's tests of this slab with Cl, CO and an adatom, a finer k-mesh than the energies' moved an energy of adsorption by up to 0.01 eV (0.6%), a wider cell (where the site was the same) by 0.007 eV (0.3%), and more held layers by 0.02 eV (1.1%), where the percentages are of those energies' mean size. Its low work function can bring the program's warning of density in the vacuum, but 7.5 Å more vacuum moved the energies of HN(CH₃)₂, CH₃ and Br by at most 0.001 eV (0.1% of their binding).", "method": "Plane-wave PAW DFT. rev-vdW-DF2 made the structures and vibrations, from starts that learned potentials proposed, and r²SCAN+rVV10, optB88-vdW and RPBE are single points on those structures. optB88-vdW is close kin to rev-vdW-DF2, so their agreement shows little, and RPBE has no dispersion, so it binds large fragments too weakly. A star marks what is adsorbed. Each fragment is alone in its cell on a clean face, where a film that grows is crowded and rough. Energies are electronic, with no zero-point energy unless they say so. The slab is Sc32Si32, with its lowest 32 atoms held, in a cell of 1.16 nm² by 27.5 Å, with a dipole correction. Its k-mesh is 2×2 shifted for structures and 3×3 for energies, which are extrapolated from a Gaussian smearing of 0.2 eV. Each energy had a search for lower electronic states. rev-vdW-DF2's also tested for a magnet, and the other methods have spin only where it found one. Free molecules and solids were relaxed in rev-vdW-DF2 too, in cells and meshes of their own, and each method has one cutoff for them and the slab. Atoms count as bonded within 1.22 times the sum of their covalent radii plus 0.1 Å, and hollows of different stacking aren't told apart. Wavenumbers are with the slab held still, so by the reduced mass the stretch of a bond to one of its atoms is too low, by up to about half where that atom is much the lighter.", "search": "The learned potential PET-MAD relaxed 112 starts, which were made by docking it at random sites. It then tried 64 changes to the lowest. Another learned potential relaxed 144 more starts. DFT relaxed 5 of the proposed structures.", "known_errors": ["Against 9 binding energies of H, O and small molecules on Ru, Rh and Ir, derived from measurements, the mean absolute error was 0.33 eV (29% of the mean size) in rev-vdW-DF2, 0.49 (43%) in r²SCAN+rVV10, 0.33 (29%) in optB88-vdW and 0.29 (25%) in RPBE. In rev-vdW-DF2, all of them were too strong. RPBE's error is mostly that of NH₃ and two alkanes, which it binds too weakly or not at all. In rev-vdW-DF2, 7 differences between them of over 0.2 eV (0.61 on average) were 25% off, and 100% had the right sign. So rev-vdW-DF2 missed our pass mark (0.2 eV and 25%, with differences under 50% off and 85% right in sign). Trends between faces are barely tested. No measured case had a halogen, a precursor or a large ligand, or was on Mo or a compound.", "A random 75 early fragments were searched again, about three times as hard and from another seed. In rev-vdW-DF2 that found a state over 0.1 eV lower (3% of a mean formation energy) in 6 of them, by at most 0.8 eV. The larger ones among them had had about 50 to 65 starts on PET-MAD, where later ones have 112."], "formation_energy_eV": {"reaction": "4 CH4(g) → CH3CH2CH2CH2* + 3.5 H2(g)", "rev-vdW-DF2": 1.76, "r²SCAN+rVV10": 2.0, "optB88-vdW": 1.69, "RPBE": 2.9, "range": "1.21 eV, 58% of their mean size (0.31 eV without RPBE)", "signs": "agree"}, "in_rev-vdW-DF2": {"bonded": "C to 2 Sc; C to 1 Sc; H to 1 Sc (×2)", "bonds_to_the_slab_Å": {"C1–Sc(s)": [2.34, 2.6], "C4–Sc(s)": [2.46], "H5–Sc(s)": [2.25], "H6–Sc(s)": [2.25]}, "own_bonds_Å": {"C1–C4": 1.51, "C4–C7": 1.53, "C7–C10": 1.53}, "bader_charge_e": -0.67, "bader_charges_e": {"C1": -0.44, "C4": -0.04, "C7": 0.07, "C10": 0.03}, "work_function_eV": {"clean": 2.93, "with_it": 2.84}, "d_band_centre_of_the_bonded_atoms_when_clean_eV": 1.38, "largest_move_of_a_slab_atom_Å": 0.26, "wavenumbers_cm-1": "20 58 96 129 168 209 216 261 335 457 563 746 810 853 938 994 1001 1049 1096 1187 1251 1271 1316 1359 1363 1375 1430 1446 1449 1458 2644 2686 2821 2878 2929 2934 2960 2993 3011", "poses_and_their_eV_above_it_on_the_structures_mesh": [["C to 2 Sc; C to 1 Sc; H to 1 Sc (×2)", 0.0], ["C to 2 Sc; C to 1 Sc; H to 1 Sc (×2)", 0.02], ["C to 2 Sc; C to 1 Sc; H to 1 Sc", 0.07], ["C to 2 Sc", 0.16], ["C to 1 Sc (×2); H to 1 Sc", 0.25]], "structure_Å": "C1 0.00 0.00 1.99; H2 1.03 -0.21 2.34; H3 -0.31 1.01 2.35; C4 -0.94 -1.04 2.57; H5 -1.99 -0.84 2.21; H6 -0.65 -2.06 2.19; C7 -1.04 -1.18 4.09; H8 -1.35 -0.21 4.51; H9 -0.03 -1.39 4.49; C10 -2.02 -2.27 4.51; H11 -3.04 -2.06 4.13; H12 -1.72 -3.25 4.11; H13 -2.08 -2.36 5.61; Sc(s) 0.96 1.05 0.14; Sc(s) -1.24 -1.34 0.15"}, "run_times": ["a search for a fragment's poses with the learned potential PET-MAD (77 atoms): 338 s on 16 vCPUs (AMD EPYC).", "relaxations with a learned potential, and not DFT (77 atoms): 23 s on one shared H100.", "rev-vdW-DF2 relaxation of a slab, 6 runs (64 to 77 atoms): 66 to 246 s each on 16 vCPUs (AMD EPYC, Intel Xeon).", "rev-vdW-DF2 single point on a slab, with a search for lower electronic states, 3 runs (64 to 77 atoms): 44 to 491 s each on 16 vCPUs (Intel Xeon).", "r²SCAN+rVV10 single point on a slab, with a search for lower electronic states, 2 runs (64 to 77 atoms): 154 to 309 s each on 16 vCPUs (AMD EPYC, Intel Xeon).", "optB88-vdW single point on a slab, with a search for lower electronic states, 2 runs (64 to 77 atoms): 57 to 63 s each on 16 vCPUs (Intel Xeon).", "RPBE single point on a slab, with a search for lower electronic states, 2 runs (64 to 77 atoms): 38 to 55 s each on 16 vCPUs (AMD EPYC).", "rev-vdW-DF2 force constants of an adsorbate by finite differences in the DFT code, 3 runs (77 atoms): 301 to 426 s each on 16 vCPUs (AMD EPYC)."]}